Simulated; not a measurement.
{"material": "amorphous SiO₂/largely crystalline HfO₂ with an oxide layer of 50% Al and 50% Ca", "family": "dipole layers between amorphous silica and largely crystalline hafnia", "design": {"dopant": "Ca", "codopant": "Al", "share": 50}, "added_cations_1e14_per_cm2": {"Al": 3.63, "Ca": 3.63}, "method": "Learned potentials made this structure. NEP89 quenched the two films, and PET-MAD relaxed them, and then, with every mass set to 25 u, melted the middle of the stack at 5000 K, held it at 3200 K for 4.5 ps, cooled it to 1400 K in 9 ps and then to 100 K, and relaxed it. r²SCAN at 500 eV (PAW, Γ point, dipole correction) then relaxed it for up to 12 steps, towards 0.12 eV/Å. Atoms tagged 0 stayed where the potentials put them, and those tagged 2 moved as one body. The undoped stacks' and crystalline oxides' values were calculated beforehand in the DFT code, with the same PAW files. A threshold shift is the vacuum step of a blank, which is the same stack with a layer of HfO₂, less this stack's.", "check_against_measurements": "This method missed its check: for six elements, differences between mean shifts were 0.32 V off, where 0.25 was allowed and predicting no change gives 0.44. That supports a large change's direction, and not its size. The other quantities are unchecked. Measured with Al alone, in other stacks: +40 mV for each 10¹⁴/cm² (Suarez-Segovia et al., IEEE Electron Device Letters), and +0.12 V for 0.56 nm of its oxide (Zheng et al., IEEE Transactions on Electron Devices, 2022). No measured shift was compared for Ca.", "limits": "There is no silicon channel, gate metal or fixed charge, and the layer was put at the interface by hand. The potentials have no explicit long-range electrostatics. PET-MAD's energies favour large dipoles more than r²SCAN's do, so it probably exaggerates differences between layers. The slab's free faces can set its gap. The melt's height is fixed by an assumed volume for each oxide, which the added thickness mostly repeats.", "note": "This is one small glass. Its step scatters from glass to glass by 0.6 to 1.2 V, depending on the layer, so only the mean of many is a prediction. A state's shares are as the DFT code divides it among the atoms, and another division would give other shares.", "zero_of_the_shifts": "The blank only adds HfO₂ to HfO₂, which should shift nothing, yet its vacuum step lies 0.26 ± 0.05 V from that of the stack with no layer, for an unknown cause. So the zero of these shifts is unsure by about that much, and those from the blank were mostly more negative than the measured ones.", "threshold_shift_of_all_cells_V": {"mean": -0.407, "standard_error": 0.08, "cells": 128, "mean_from_the_stack_with_no_layer": -0.143}, "r2SCAN": {"vacuum_step_hafnia_less_silica_eV": -2.09, "slab_gap_eV": 3.52, "highest_filled_state_shares": {"O": 0.94, "Si": 0.01, "Hf": 0.01, "Al": 0.02, "Ca": 0.02}, "lowest_empty_state_shares": {"O": 0.41, "Si": 0.0, "Hf": 0.59, "Al": 0.0, "Ca": 0.0}, "threshold_shift_V": 0.725, "largest_force_left_eV_per_angstrom": 0.055, "dopants": {"Al": {"effective_coordination_number": 3.97, "oxygen_bond_angstrom": 1.769, "share_of_its_oxygens_on_Si": 0.38, "share_of_its_oxygens_on_Hf": 0.56}, "Ca": {"effective_coordination_number": 5.47, "oxygen_bond_angstrom": 2.396, "share_of_its_oxygens_on_Si": 0.58, "share_of_its_oxygens_on_Hf": 0.47}}, "Si_O_Si_bridges": 42, "oxygens_on_one_Si": 12, "O_O_bonds": 0}, "structure_from_the_learned_potentials": {"cell_angstrom": [10.5, 10.5, 28.0], "elements": "O O O O O Si Si O Si Si Si Si O O O O O O Si O O O Si O Si Si O Si Si O O O O O O Si O O O O Si O O O O Si Si Si O O O Si Si Si O O O O O O O Si O O O Si O O Si Si O O Hf O O O Hf Hf O O O O Hf O O Hf O O Hf O Hf O O O Hf O O O O O Hf Hf O O O O O O O Hf O O O O O O O Hf Hf Hf Hf O O O O O Hf O O Hf Hf O O Hf Hf O O Hf Hf O Hf Hf O O Al Al O Ca O O O O O Al O O O Ca Ca O Al Ca", "tags": "000111011101001011000011101100111010001100010100101011000010011110001111122112112121112111222211122221122222211211121122211122222212112112111221111111111111111111", "positions_angstrom": [[0.65, 7.372, 8.489], [7.923, 1.244, 8.718], [8.606, 9.774, 5.704], [3.296, 6.268, 13.39], [2.658, 0.214, 10.995], [7.962, 6.723, 9.882], [7.054, 9.508, 6.147], [7.027, 6.983, 11.225], [7.815, 2.845, 9.06], [7.251, 8.148, 12.406], [3.577, 5.791, 7.079], [6.172, 0.262, 11.501], [9.646, 9.429, 8.012], [1.666, 3.479, 5.152], [8.952, 7.971, 9.946], [0.365, 2.667, 7.251], [7.871, 4.184, 12.51], [3.136, 8.172, 11.529], [6.63, 6.561, 6.882], [2.725, 1.775, 6.774], [2.504, 6.864, 6.48], [7.392, 6.573, 8.327], [0.128, 2.267, 12.433], [0.338, 1.382, 11.077], [1.981, 2.558, 14.789], [6.426, 0.661, 8.455], [5.756, 0.508, 9.928], [8.993, 4.219, 11.336], [10.016, 9.482, 6.444], [9.395, 3.806, 5.38], [8.823, 3.0, 10.277], [10.434, 3.862, 12.008], [7.23, 9.553, 11.606], [0.58, 0.2, 6.261], [2.22, 5.784, 11.008], [1.262, 1.297, 7.264], [8.175, 3.65, 7.693], [7.003, 2.709, 5.453], [6.32, 3.281, 9.648], [4.833, 5.366, 10.482], [0.353, 3.848, 6.104], [1.536, 0.612, 8.692], [5.041, 6.431, 7.171], [3.541, 3.426, 10.065], [3.737, 4.37, 6.334], [3.282, 9.696, 12.07], [5.783, 1.675, 5.763], [3.136, 2.977, 5.769], [8.87, 5.47, 10.328], [4.432, 2.27, 5.036], [5.139, 3.455, 12.227], [7.929, 3.869, 6.106], [3.252, 5.062, 10.018], [1.24, 0.333, 10.263], [6.676, 9.743, 7.72], [6.801, 7.912, 5.978], [5.627, 1.62, 7.397], [6.175, 0.134, 5.321], [4.781, 10.329, 12.24], [0.434, 5.36, 6.721], [0.163, 8.031, 6.027], [10.244, 8.521, 9.198], [0.541, 9.367, 10.298], [8.604, 8.105, 13.313], [2.662, 9.728, 13.534], [0.928, 6.899, 6.933], [2.892, 5.455, 8.511], [7.207, 5.324, 5.996], [5.085, 3.671, 10.656], [2.375, 6.889, 12.23], [9.312, 1.839, 13.285], [5.903, 7.941, 13.308], [0.045, 2.418, 17.428], [1.689, 0.087, 20.952], [10.434, 8.192, 22.962], [6.69, 4.052, 18.314], [7.137, 7.643, 17.494], [3.437, 1.504, 21.435], [10.423, 9.118, 19.08], [10.373, 1.187, 19.249], [6.938, 0.134, 22.906], [6.981, 2.695, 14.985], [10.435, 6.752, 21.438], [2.81, 1.236, 15.304], [6.744, 1.475, 12.368], [8.708, 4.933, 18.774], [5.185, 7.867, 21.148], [3.817, 8.625, 15.715], [1.559, 10.213, 18.796], [1.95, 3.136, 17.734], [5.186, 9.34, 22.537], [8.697, 5.339, 20.952], [3.436, 0.135, 22.908], [8.683, 7.865, 21.15], [1.965, 9.907, 15.384], [3.343, 1.244, 19.295], [8.572, 1.011, 17.078], [6.932, 8.193, 22.964], [5.186, 2.618, 21.145], [6.937, 5.383, 22.907], [5.186, 4.09, 22.535], [1.786, 4.931, 18.847], [10.499, 6.999, 15.469], [10.439, 5.384, 22.912], [3.436, 5.385, 22.91], [3.437, 8.195, 22.962], [8.697, 0.087, 20.952], [1.688, 5.337, 20.953], [10.438, 0.133, 22.91], [10.4, 7.53, 17.424], [10.488, 3.913, 18.957], [8.686, 2.616, 21.15], [1.624, 8.708, 17.184], [3.646, 9.325, 18.618], [8.657, 6.289, 17.346], [1.685, 7.865, 21.151], [5.079, 1.772, 17.456], [3.396, 7.647, 17.495], [3.434, 6.755, 21.437], [6.934, 6.754, 21.438], [1.686, 9.34, 22.537], [7.012, 6.454, 19.358], [8.809, 3.538, 17.221], [5.986, 0.013, 14.874], [5.191, 0.091, 20.951], [10.438, 2.943, 22.959], [8.686, 9.339, 22.537], [6.934, 2.944, 22.961], [1.689, 2.616, 21.148], [1.688, 4.089, 22.537], [8.71, 10.335, 18.774], [3.438, 2.943, 22.961], [6.705, 9.308, 18.609], [5.276, 5.351, 18.91], [6.935, 1.506, 21.436], [0.02, 6.389, 19.176], [1.12, 0.62, 17.093], [8.689, 4.089, 22.536], [5.234, 0.192, 18.863], [7.01, 1.25, 19.281], [7.118, 2.464, 16.966], [10.437, 1.502, 21.435], [5.187, 5.34, 20.951], [3.411, 6.53, 19.329], [10.261, 7.93, 13.97], [7.723, 2.6, 13.322], [6.726, 8.148, 15.721], [1.728, 5.514, 14.871], [0.595, 2.972, 15.553], [5.21, 6.677, 17.39], [1.953, 6.122, 17.211], [0.918, 7.177, 12.886], [8.833, 8.865, 17.239], [3.551, 2.515, 18.067], [0.136, 9.533, 14.68], [3.079, 3.711, 14.815], [1.504, 2.159, 13.268], [5.378, 5.68, 12.787], [8.251, 10.039, 15.116], [3.796, 4.028, 18.909], [5.413, 8.878, 14.814], [4.845, 1.777, 14.01]]}, "structure_after_r2SCAN": {"cell_angstrom": [10.5, 10.5, 28.0], "elements": "O O O O O Si Si O Si Si Si Si O O O O O O Si O O O Si O Si Si O Si Si O O O O O O Si O O O O Si O O O O Si Si Si O O O Si Si Si O O O O O O O Si O O O Si O O Si Si O O Hf O O O Hf Hf O O O O Hf O O Hf O O Hf O Hf O O O Hf O O O O O Hf Hf O O O O O O O Hf O O O O O O O Hf Hf Hf Hf O O O O O Hf O O Hf Hf O O Hf Hf O O Hf Hf O Hf Hf O O Al Al O Ca O O O O O Al O O O Ca Ca O Al Ca", "tags": "000111011101001011000011101100111010001100010100101011000010011110001111122112112121112111222211122221122222211211121122211122222212112112111221111111111111111111", "positions_angstrom": [[0.65, 7.372, 8.489], [7.923, 1.244, 8.718], [8.606, 9.774, 5.704], [3.351, 6.244, 13.298], [2.783, 0.11, 10.873], [8.04, 6.668, 9.829], [7.054, 9.508, 6.147], [7.093, 6.871, 11.161], [7.88, 2.831, 9.048], [7.361, 8.073, 12.274], [3.577, 5.791, 7.079], [6.268, 0.2, 11.444], [9.646, 9.429, 8.012], [1.666, 3.479, 5.152], [8.976, 7.95, 9.939], [0.365, 2.667, 7.251], [8.027, 4.139, 12.426], [3.335, 8.046, 11.326], [6.63, 6.561, 6.882], [2.725, 1.775, 6.774], [2.504, 6.864, 6.48], [7.392, 6.573, 8.327], [0.287, 2.246, 12.356], [0.443, 1.346, 11.024], [2.252, 2.415, 14.608], [6.426, 0.661, 8.455], [5.758, 0.492, 9.917], [9.144, 4.195, 11.253], [10.016, 9.482, 6.444], [9.395, 3.806, 5.38], [8.958, 2.974, 10.207], [10.582, 3.842, 11.944], [7.313, 9.48, 11.48], [0.58, 0.2, 6.261], [2.286, 5.635, 10.979], [1.262, 1.297, 7.264], [8.175, 3.65, 7.693], [7.003, 2.709, 5.453], [6.412, 3.263, 9.654], [4.885, 5.306, 10.447], [0.353, 3.848, 6.104], [1.536, 0.612, 8.692], [5.041, 6.431, 7.171], [3.642, 3.344, 10.004], [3.737, 4.37, 6.334], [3.429, 9.568, 11.904], [5.783, 1.675, 5.763], [3.136, 2.977, 5.769], [9.006, 5.447, 10.247], [4.432, 2.27, 5.036], [5.255, 3.406, 12.193], [7.929, 3.869, 6.106], [3.319, 4.967, 9.965], [1.322, 0.272, 10.24], [6.676, 9.743, 7.72], [6.801, 7.912, 5.978], [5.627, 1.62, 7.397], [6.175, 0.134, 5.321], [4.891, 10.251, 12.211], [0.434, 5.36, 6.721], [0.163, 8.031, 6.027], [10.257, 8.523, 9.192], [0.581, 9.335, 10.297], [8.727, 8.033, 13.159], [2.715, 9.5, 13.317], [0.928, 6.899, 6.933], [2.892, 5.455, 8.511], [7.207, 5.324, 5.996], [5.163, 3.624, 10.626], [2.483, 6.838, 12.077], [9.488, 1.804, 13.224], [6.014, 7.891, 13.172], [0.286, 2.201, 17.191], [1.978, -0.174, 20.644], [10.723, 7.932, 22.654], [6.963, 3.814, 18.084], [7.41, 7.427, 17.212], [3.726, 1.243, 21.127], [10.702, 8.88, 18.81], [10.658, 0.944, 18.978], [7.227, -0.127, 22.598], [7.155, 2.626, 14.846], [10.724, 6.492, 21.13], [3.03, 1.047, 15.051], [6.893, 1.405, 12.282], [8.974, 4.715, 18.478], [5.474, 7.606, 20.84], [4.062, 8.53, 15.496], [1.842, 9.966, 18.522], [2.206, 2.874, 17.518], [5.475, 9.079, 22.229], [8.986, 5.078, 20.644], [3.725, -0.126, 22.6], [8.972, 7.604, 20.842], [2.153, 9.724, 15.172], [3.622, 0.993, 19.006], [8.88, 0.805, 16.816], [7.221, 7.932, 22.657], [5.474, 2.357, 20.837], [7.226, 5.122, 22.599], [5.475, 3.829, 22.227], [2.062, 4.694, 18.544], [10.715, 6.836, 15.191], [10.728, 5.123, 22.604], [3.725, 5.124, 22.602], [3.726, 7.934, 22.654], [8.986, -0.174, 20.644], [1.977, 5.076, 20.645], [10.727, -0.128, 22.602], [10.661, 7.311, 17.157], [10.75, 3.694, 18.689], [8.975, 2.355, 20.842], [1.888, 8.476, 16.933], [3.936, 9.066, 18.336], [8.927, 6.068, 17.049], [1.974, 7.604, 20.843], [5.33, 1.545, 17.185], [3.66, 7.404, 17.176], [3.723, 6.494, 21.129], [7.222, 6.493, 21.13], [1.975, 9.079, 22.229], [7.283, 6.222, 19.056], [9.065, 3.318, 16.966], [6.244, -0.046, 14.777], [5.48, -0.17, 20.644], [10.727, 2.682, 22.651], [8.975, 9.078, 22.229], [7.223, 2.683, 22.653], [1.978, 2.355, 20.84], [1.977, 3.828, 22.229], [8.992, 10.095, 18.486], [3.727, 2.682, 22.654], [6.991, 9.064, 18.364], [5.544, 5.126, 18.598], [7.224, 1.245, 21.128], [0.297, 6.156, 18.892], [1.375, 0.4, 16.84], [8.978, 3.828, 22.228], [5.499, -0.07, 18.556], [7.288, 1.018, 18.958], [7.372, 2.229, 16.776], [10.726, 1.241, 21.127], [5.476, 5.079, 20.643], [3.688, 6.298, 19.014], [10.406, 7.833, 13.752], [7.888, 2.546, 13.203], [6.952, 8.066, 15.509], [1.789, 5.257, 14.601], [0.868, 2.86, 15.359], [5.482, 6.439, 17.061], [2.193, 5.889, 16.905], [0.995, 7.169, 12.589], [9.103, 8.644, 16.978], [3.813, 2.275, 17.788], [0.292, 9.398, 14.525], [3.367, 3.551, 14.679], [1.719, 2.129, 13.089], [5.439, 5.64, 12.74], [8.507, 9.927, 14.886], [4.078, 3.798, 18.6], [5.635, 8.84, 14.657], [5.071, 1.743, 13.942]]}, "run_times": ["melt and quench of 2 cells with the learned potential PET-MAD, 64 runs (162 atoms): 1,917 to 4,628 s each on 4 vCPUs (AMD EPYC, Intel Xeon).", "r²SCAN relaxation, 128 runs (162 atoms): 103 to 1,247 s each on 16 vCPUs (AMD EPYC, Intel Xeon).", "HSE06 single point, 4 runs (162 atoms): 404 to 486 s each on 16 vCPUs (AMD EPYC)."]}